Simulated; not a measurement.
{"formula": "Sr2ScSbO6", "space_group": "P2_1/c", "property": "Seebeck coefficient against doping and temperature", "of": {"carriers": "electrons"}, "method": {"name": "Boltzmann equation at a constant relaxation time, on HSE06's bands with spin–orbit coupling, as our own script fitted them to its levels and r²SCAN's", "program": "The DFT code and BoltzTraP2 26.3.1", "known_error": "In our only tests with gaps over 1 eV in r²SCAN, on three oxides and TiCoSb, whose gaps reach 2.2 eV, it fell short of all 14 measured coefficients, typically by a third. Our checks add no k-points between the lines that a note describes, so a value can occasionally be off by several times what they show, above all where many bands cross near an edge, as in a supercell."}, "notes": ["Each mass is that of one parabolic band with as many electrons and the same conductivity or Seebeck coefficient.", "The values without an axis are for grains of all orientations side by side. In so low a symmetry the axes are the conductivity's principal ones, which are found anew at each doping and temperature.", "While one sign of carrier conducts, the coefficient depends on how the relaxation time changes with energy, and not on its length. The second set of values has scattering in proportion to the density of states, which in doped crystals missed measurements by more, nearly always falling short, and sometimes had the wrong sign.", "The highest power factor is sought among the dopings of 10¹⁷ to 10²¹ per cm³ that give the coefficient the carriers' own sign, and leave the Fermi level within 0.5 eV of the gap.", "Doping only moves the Fermi level in the static crystal's bands, which is crude at 10²¹ per cm³. Phonon drag and polarons are left out, and whether the crystal can be so doped or so heated isn't calculated.", "The remaining notes are on the crystal's structure and ground state.", "The gap in r²SCAN is typically 20 to 30% too narrow, by our tests."], "values": {"net_doping_per_cm3": [1e+18, 1e+19, 1e+20, 1e+21], "seebeck_coefficient_microvolt_per_K": {"300 K": [-482, -293, -141, -46], "600 K": [-609, -412, -228, -86], "900 K": [-674, -477, -284, -120]}, "seebeck_coefficient_with_scattering_by_density_of_states_microvolt_per_K": {"300 K": [-387, -197, -74, -20], "600 K": [-510, -315, -147, -40], "900 K": [-583, -386, -202, -62]}, "seebeck_coefficient_by_axis_microvolt_per_K": {"best conducting": {"300 K": [-480, -291, -140, -46], "600 K": [-608, -411, -227, -87], "900 K": [-674, -476, -284, -120]}, "second": {"300 K": [-481, -292, -143, -46], "600 K": [-611, -414, -229, -86], "900 K": [-675, -478, -285, -119]}, "third": {"300 K": [-484, -295, -141, -46], "600 K": [-608, -412, -227, -86], "900 K": [-674, -476, -284, -119]}}, "conductivity_over_relaxation_time_1e18_per_ohm_m_s": {"300 K": [0.044, 0.44, 4.3, 39], "600 K": [0.042, 0.42, 4.1, 37], "900 K": [0.04, 0.4, 3.9, 35]}, "conductivity_over_relaxation_time_by_axis_1e18_per_ohm_m_s": {"best conducting": {"300 K": [0.046, 0.46, 4.4, 40], "600 K": [0.044, 0.43, 4.3, 38], "900 K": [0.041, 0.41, 4.0, 37]}, "second": {"300 K": [0.043, 0.43, 4.2, 39], "600 K": [0.041, 0.41, 4.1, 37], "900 K": [0.039, 0.39, 3.9, 35]}, "third": {"300 K": [0.043, 0.43, 4.2, 38], "600 K": [0.041, 0.41, 4.0, 36], "900 K": [0.039, 0.39, 3.8, 34]}}, "fermi_level_above_the_conduction_band_bottom_eV": {"300 K": [-0.07, 0.0, 0.08, 0.29], "600 K": [-0.21, -0.09, 0.04, 0.27], "900 K": [-0.38, -0.2, -0.01, 0.25]}, "conductivity_mass_in_electron_masses": {"300 K": [0.64, 0.64, 0.66, 0.73], "600 K": [0.67, 0.67, 0.68, 0.75], "900 K": [0.71, 0.71, 0.72, 0.8]}, "seebeck_mass_in_electron_masses": {"300 K": [0.92, 0.96, 1.2, 1.5], "600 K": [1.2, 1.2, 1.3, 1.5], "900 K": [1.4, 1.4, 1.4, 1.5]}, "highest_power_factor_over_relaxation_time_1e10_W_per_m_K2_s": {"300 K": 9.2, "600 K": 29, "900 K": 51}, "doping_at_that_power_factor_per_cm3": {"300 K": 2e+20, "600 K": 6e+20, "900 K": 7e+20}, "seebeck_coefficient_at_that_power_factor_microvolt_per_K": {"300 K": -102, "600 K": -115, "900 K": -139}, "gap_of_these_bands_eV": 5.71}, "structure": {"cell": {"a": 5.7, "b": 5.689, "c": 9.848, "beta": 125.3}, "sites": [["Sr", "4e", 0.254, 0.0167, 0.7503], ["Sc", "2a", 0, 0, 0], ["Sb", "2d", 0.5, 0, 0.5], ["O", "4e", 0.2001, 0.0074, 0.2568], ["O", "4e", 0.2641, 0.7212, 0.0296], ["O", "4e", 0.3098, 0.2333, 0.0297]], "relaxed_in": "r²SCAN", "starting_structure": "a calculated one from the Materials Project"}, "ground_state": {"method": "r²SCAN", "program": "dft", "energy_above_hull_meV_per_atom": 0, "magnetic_order": "none"}, "notes_on_the_results": {"notes": ["The bands are r²SCAN's, corrected by a fit to HSE06's own levels at 38 k-points. Near the edges the fit misses a point that is left out of it by about 3 meV, on average.", "The bands have a gap of 5.71 eV, against a gap of 4.54 eV in r²SCAN with spin–orbit coupling.", "Within 0.3 eV of their bottom, the conduction bands have minima at Γ (one valley), at the zone-boundary point k = (0.5, 0.5, −0.5) (one valley, shared by 2 bands, 0.06 eV higher) and at Γ (one valley, 0.19 eV higher). Here k is in the reciprocal axes of the conventional cell. Valleys with a barrier of under 15 meV between them count as one. Where two bands cross, the interpolation can make the crossing look like a valley.", "The sums count the calculated bands' states within 1.2 eV of the band edges, with BoltzTraP2's limit on the Fermi function's argument (fd._FD_XMAX) set to 60. For the second set, our script finds the mean squared velocity at each energy in bins of 0.005 meV, on up to eight randomly shifted k-meshes.", "BoltzTraP2 interpolated the bands from 899 k-points that symmetry leaves distinct, and misses further points near the edges by about 1 meV. The crystal's lattice planes lie up to 8.0 Å apart, so each k-point near a band edge was put on a line of 12 across the zone, at right angles to those planes. As a check, the sums were repeated with lines of half as many, and with a Fourier series that is smoother from one line to the next, each time with other random shifts. That changes the given tables of Seebeck coefficients and conductivities by 2% or less, with a coefficient's size taken as at least 86 μV/K and at most 500."]}, "run_times": {"this_property": ["r²SCAN+SOC single point with band energies, 13 runs (20 atoms, 36 k-points): from 17 s (bands at 8 k-points) to 5.0 min (bands at 86 k-points) on 16 vCPUs, summing to 18 min.", "Gaussian-process model of a hybrid's correction to the bands, 3 runs: 3 s each on 4 vCPUs (AMD EPYC), summing to 9 s.", "HSE06+SOC single point with band energies, 3 runs (20 atoms, 18 k-points, light settings): from 85 s to 1.7 min (both of those: bands at 9 k-points) on 32 vCPUs (AMD EPYC), summing to 4.8 min.", "BoltzTraP2, band interpolation and Boltzmann transport, 3 runs (20 atoms, 17 bands): from 35 s (899 irreducible k-points) to 41 s (572 irreducible k-points) on 4 vCPUs (AMD EPYC), summing to 1.9 min.", "BoltzTraP2, band interpolation and search for valleys (20 atoms, 17 bands, 305 irreducible k-points): 5 s on 4 vCPUs (AMD EPYC).", "Together these used 7.5 vCPU-hours."]}}